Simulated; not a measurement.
{"formula": "NaGeTaO5", "space_group": "C2/c", "property": "band gap", "method": {"name": "HSE06, without phonons or spin–orbit coupling, but for the values that name the coupling", "program": "dft"}, "notes": ["The change that spin–orbit coupling makes to the gap is from HSE06 made self-consistent with it.", "Coordinates of k are in the reciprocal axes of the conventional cell."], "values": {"band_gap_eV": 5.16, "gap_type": "direct", "valence_top_at": "Γ", "conduction_bottom_at": "Γ", "least_direct_gap_eV": 5.16, "band_gap_with_spin_orbit_eV": 5.14, "least_direct_gap_with_spin_orbit_eV": 5.14}, "structure": {"cell": {"a": 6.855, "b": 8.912, "c": 7.413, "beta": 114.88}, "sites": [["Na", "4e", 0, 0.3263, 0.25], ["Ge", "4e", 0, 0.6821, 0.25], ["Ta", "4a", 0, 0, 0], ["O", "4e", 0, 0.0665, 0.25], ["O", "8f", 0.0972, 0.206, 0.6116], ["O", "8f", 0.1957, 0.4393, 0.9108]], "relaxed_in": "r²SCAN", "starting_structure": "a measured one from the Crystallography Open Database"}, "ground_state": {"method": "r²SCAN", "program": "dft", "energy_above_hull_meV_per_atom": 0, "band_gap_eV": 4.06, "band_gap_with_spin_orbit_eV": 4.03, "magnetic_order": "none"}, "notes_on_the_results": {"notes": ["The valence bands are as high at a point near k = (0.25, 0, −0.19), to within 0.01 eV.", "The remaining notes are on the crystal's structure and ground state.", "The crystal's relaxation began in space group P2_1/c with 32 atoms in the primitive cell, and ended within 0.03 Å of the higher symmetry of space group C2/c."], "on_the_method": {"known_error": "In our tests on 35 oxides of early transition metals to which it gave over 4 eV, HSE06's gap was always wider than the measured one, mostly an edge of absorption, by 1.0 eV on average."}}, "run_times": {"this_property": ["HSE06 single point with band energies, 2 runs (16 atoms): 12 s (3×3×3 k-mesh, bands at 1 k-point) and 16 s (30 k-points, bands at 5 k-points) on 16 vCPUs (AMD EPYC).", "HSE06+SOC single point with band energies (16 atoms, 3×3×3 k-mesh, bands at 1 k-point): 53 s on 16 vCPUs (AMD EPYC).", "Together these used 22 vCPU-minutes."]}}